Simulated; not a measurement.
{"formula": "Nb2Co21B6", "space_group": "Fm-3m", "property": "surface energy and work function", "of": {"face": "(1 0 0)", "terminations": ["B, with 2 Nb at 0.25 Å beneath it as cut", "4 Co, with 4 Co at 0.57 Å and Co5B4 at 1.79 Å beneath it as cut"]}, "method": {"name": "r²SCAN on a slab", "program": "dft", "known_error": "In our r²SCAN tests on four faces of Fe and Ni, work functions were 0.25 to 1.0 eV too low, and Fe's mean surface energy matched measurement; other magnets' are untested."}, "notes": ["The slab was started in the crystal's magnetic order, and no other was tried at the face.", "The surface stress is rough: in our test on one face of a metal, it went from 0.8 to 1.9 N/m with the mesh and the thickness.", "The moments are sizes, for each element's outermost atoms, however deep those lie. Each is within a sphere whose radius is about 0.4 of its atom's shortest bond, so a change in that bond at the face changes the value by that alone.", "The slab's two sides differ, so its energy and stress are their means, and any pair of numbers is in the order of the terminations.", "The slab is bare and stoichiometric. A learned potential (PET-OMat) chose its cut and starting positions, from which r²SCAN relaxed it, with its middle held. A reconstruction may have been missed, and no other thickness was tried.", "The remaining notes are on the crystal's structure and ground state.", "r²SCAN puts the magnetic metals Cr, Fe and Co too low in energy beside many of their compounds, so one that has been made can seem unstable, most of all where that element is among its competing phases.", "r²SCAN can give a metal moments that are too large, or that the real one lacks, and can choose the wrong order."], "structure": {"cell": {"a": 10.455}, "sites": [["Nb", "8c", 0.25, 0.25, 0.25], ["Co", "4a", 0, 0, 0], ["Co", "32f", 0.3834, 0.3834, 0.3834], ["Co", "48h", 0, 0.1713, 0.1713], ["B", "24e", 0.2743, 0, 0]], "relaxed_in": "r²SCAN", "starting_structure": "a calculated one from the Materials Project", "slab": {"atoms": 58, "thickness_A": 10.5, "surface_cell": {"a": 7.39, "b": 7.39, "gamma": 90.0}}}, "values": {"mean_surface_energy_J_per_m2": 2.93, "work_function_eV": [3.55, 4.44], "mean_tensile_surface_stress_averaged_over_directions_N_per_m": 2.0, "outer_atoms_move_out_from_slab_middle_A": [{"B": -0.54}, {"Co": -0.12}], "moment_within_spheres_of_topmost_atoms_μB": [{"Co": 1.33}, {"Co": 1.87}], "their_moment_within_spheres_in_the_crystal_μB": [{"Co": 1.62}, {"Co": 1.62}]}, "ground_state": {"method": "r²SCAN", "program": "dft", "energy_above_hull_meV_per_atom": 22, "magnetic_order": "ferromagnetic"}, "notes_on_the_results": {"notes": ["The cut breaks 36.6 Co–Co (2.33 to 2.59 Å), 29.3 Nb–Co (2.42 to 2.86 Å) and 14.6 Co–B (2.07 to 2.09 Å) bonds per nm², for the two new faces together.", "Another cut of this face gives 3.0 J/m², as the mean of its two sides.", "Another cut of this face gives 3.04 J/m²."]}, "run_times": {"this_property": ["The learned potential PET-OMat, first guess at the structure, which DFT may not use (29 atoms): 8 s on 4 vCPUs (AMD EPYC).", "The learned potential PET-OMat, screening and relaxations of candidate slabs, 3 runs (at most 96 atoms): from 40 s (1 face) to 49 s (3 faces) on 16 vCPUs (Intel Xeon), summing to 2.3 min.", "r²SCAN relaxation in a fixed cell (58 atoms, 25 k-points, spin-polarised, cell with vacuum, 11 steps): 9 s on one H100 GPU.", "r²SCAN relaxation in a fixed cell, 2 runs (spin-polarised, cell with vacuum): 2.0 min (58 atoms, 25 k-points, 7 steps) and 10 min (87 atoms, 20 k-points, 11 steps) on 16 vCPUs (AMD EPYC).", "r²SCAN single point, 4 runs (spin-polarised): from 92 s (58 atoms, 64 k-points, cell with vacuum) to 13 min (87 atoms, 48 k-points, cell with vacuum) on 16 vCPUs, summing to 20 min.", "r²SCAN single point, 2 runs (29 atoms, spin-polarised): 9 s (704 k-points) and 10 s (864 k-points) on one H100 GPU.", "r²SCAN relaxation in a fixed cell, 2 runs (58 atoms, 25 k-points, spin-polarised, cell with vacuum, 6 steps): 6.0 to 7.0 min each on 16 vCPUs (Intel Xeon).", "r²SCAN single point, 2 runs (58 atoms, 64 k-points, spin-polarised, cell with vacuum): 1.7 to 2.6 min each on 16 vCPUs (AMD EPYC).", "Together these used 14 vCPU-hours and 28 s of an H100.", "These runs were for 5 cuts of its faces together."]}}